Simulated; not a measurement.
{"series": "one dangling bond's passivants (at H123, a dangling bond on Si, backed by two O and one Si) in a stack of SiO₂ on strained Si₀.₇₅Ge₀.₂₅(110), by the passivant", "what_changes": "the passivant", "about": "These values are gathered from the members' own records, and the series may have further members that aren't given here. A pair of members is compared in the methods that have both. The methods disagree on it if two put it in opposite orders, each by more than any stated margin, and it's otherwise too close to tell if one is within that margin. Signs are counted likewise. A percentage is null where the mean size is within the margin. Agreement between methods doesn't show that they're right.", "quantities": [{"quantity": "the energy that passivation takes up, in eV, with atoms exchanged with their elements and the Fermi level at mid-gap in Si₀.₇₅Ge₀.₂₅", "methods_and_checks": ["Plane-wave PAW DFT, with waves that fade out about a cutoff of 510 eV and end at 561, the one k-point (¼, ¼, ¼) and 0.01 eV of Gaussian smearing. The meta-GGA r²SCAN and the screened hybrid HSE06 each relaxed all the atoms, at a fixed lattice. The learned potential PET-MAD proposed the forms. Each defect is in its lowest held charge, and a group such as OH is whole unless a note says otherwise. A layer's band edges are calculated apart, in the same functional on a k-mesh, and lined up by the potential at its inner atoms. They are the bulk material's, and lack a thin layer's confinement, though a monolayer's are those of the lone sheet. A crystal's have r²SCAN's shift from spin–orbit coupling, which nothing else has, and a glass's lie in the tails of its bands. Against 10 measured activation energies of H₂'s reaction with dangling bonds and of the H's loss, with zero-point terms, HSE06 was 0.35 eV off on average (16% of their size). That missed our marks, but beat predicting no change between like cases. The others' mean misses were: HISS 0.36 eV (17%), r²SCAN 0.39 eV (18%). At the Si and Ge of a channel, its barriers counted from H₂ in the gas were on average 0.33 eV too low (21%), and its energies to free an H atom 0.48 eV too high (18%). Some of the measured barriers count from H₂ dissolved in the oxide, which could move that first error by 0.1 eV (6%) either way. Those are all in Si, SiGe, SiC or SiO₂, and no other material's, passivant's or step's energy was checked. r²SCAN's anharmonic X–H stretches were on average 2.6% from 12 measured ones, some of them on free surfaces. That failed our check, as it did no better between like cases than predicting no change. Against 10 measured levels of dangling bonds at Si and SiC under SiO₂, HSE06 was 0.58 eV off on average (28% of the gap). That failed our check, as it did no better between like cases than predicting no change. On Si its +1/0 levels were on average 0.31 eV too low (28%), and its 0/−1 levels 0.13 eV too high (12%). On SiC those of a C adatom over a second-layer C, which may not be the measured centre, were 2.01 eV too high (62%). Against 46 measured levels of main-group defects in bulk crystals, placed in the middle of such stacks' channels, HSE06 gave a value for 43, and was 0.13 eV off on average (7% of the gap). That missed our marks, but beat predicting no change between like cases. Against 24 measured levels of transition metals placed likewise, HSE06 was 0.18 eV off on average (13% of the gap). That passed our check. Against 9 measured levels in insulators, which are less surely assigned, HSE06 gave a value for 7, and was 0.54 eV off on average (8% of the insulator's calculated gap), mostly too low. That missed our marks, but beat predicting no change between like cases. Against 36 measured valence offsets at insulators, HSE06 was 0.73 eV off on average (36% of their size), mostly too low. That missed our marks, but beat predicting no change between like cases. HSE06's isotropic hyperfine couplings were a median of 22% from 9 measured ones. That missed our marks, but beat predicting no change between like cases."], "members": [{"member": "Al in place of the Si", "HSE06": -1.51, "HISS": -1.59, "r²SCAN": -1.47}, {"member": "As in place of the Si", "HSE06": 1.18, "HISS": 1.29, "r²SCAN": 1.28}, {"member": "B in place of the Si", "HSE06": -1.06, "HISS": -1.01, "r²SCAN": -0.91}, {"member": "Br", "note": "The stack was built round an H atom at this site, so a larger passivant may have less room than one that was there as the insulator grew.", "HSE06": -2.0, "HISS": -2.16, "r²SCAN": -2.19}, {"member": "CH₃", "note": "The stack was built round an H atom at this site, so a larger passivant may have less room than one that was there as the insulator grew.", "HSE06": -2.06, "HISS": -2.27, "r²SCAN": -2.08}, {"member": "Cl", "note": "The stack was built round an H atom at this site, so a larger passivant may have less room than one that was there as the insulator grew.", "HSE06": -2.73, "HISS": -2.92, "r²SCAN": -2.91}, {"member": "F", "note": "The stack was built round an H atom at this site, so a larger passivant may have less room than one that was there as the insulator grew.", "HSE06": -5.74, "HISS": -6.03, "r²SCAN": -5.83}, {"member": "H", "HSE06": -1.53, "HISS": -1.62, "r²SCAN": -1.48}, {"member": "NH₂", "note": "The stack was built round an H atom at this site, so a larger passivant may have less room than one that was there as the insulator grew.", "HSE06": -2.84, "HISS": -3.11, "r²SCAN": -2.91}, {"member": "O", "note": "At mid-gap HSE06 has the charge 0 when bare, and −1 with the passivant. The stack was built round an H atom at this site, so a larger passivant may have less room than one that was there as the insulator grew. In HSE06 the passivant isn't only a cap, as it also bonds to other atoms: in charge −1, Si130. Such a charge's energies aren't those of one bond.", "HSE06": -4.89, "HISS": -5.18, "r²SCAN": -5.07}, {"member": "OH", "note": "The stack was built round an H atom at this site, so a larger passivant may have less room than one that was there as the insulator grew.", "HSE06": -4.98, "HISS": -5.29, "r²SCAN": -5.05}, {"member": "P in place of the Si", "HSE06": 0.49, "HISS": 0.57, "r²SCAN": 0.64}, {"member": "S", "note": "At mid-gap HSE06 has the charge 0 when bare, and −1 with the passivant. The stack was built round an H atom at this site, so a larger passivant may have less room than one that was there as the insulator grew. In HSE06 the passivant isn't only a cap, as it also bonds to other atoms: in charge +1, Si113 and Si117; in charge 0, Si117; in charge −1, Si130. Such a charge's energies aren't those of one bond.", "HSE06": -1.14, "HISS": -1.16, "r²SCAN": -1.32}, {"member": "SH", "note": "The stack was built round an H atom at this site, so a larger passivant may have less room than one that was there as the insulator grew.", "HSE06": -1.62, "HISS": -1.82, "r²SCAN": -1.68}, {"member": "Sb in place of the Si", "HSE06": 1.16, "HISS": 1.26, "r²SCAN": 1.14}], "agreement": {"margin": 0.05, "all methods": {"on_each_member's_sign": {"agree": 15, "disagree": 0}, "on_each_pair's_order": {"agree": 100, "disagree": 1, "too_close_to_tell": 4}}, "HISS against HSE06": {"on_each_member's_sign": {"agree": 15, "disagree": 0}, "on_each_pair's_order": {"agree": 103, "disagree": 0, "too_close_to_tell": 2}, "mean_difference": -0.118, "mean_absolute_difference_as_percent_of_the_mean_size": 7.0, "mean_absolute_difference_in_changes_between_members_as_percent_of_their_mean_size": 7.4}, "r²SCAN against HSE06": {"on_each_member's_sign": {"agree": 15, "disagree": 0}, "on_each_pair's_order": {"agree": 100, "disagree": 1, "too_close_to_tell": 4}, "mean_difference": -0.038, "mean_absolute_difference_as_percent_of_the_mean_size": 4.4, "mean_absolute_difference_in_changes_between_members_as_percent_of_their_mean_size": 5.7}}}, {"quantity": "the binding energy against the free atoms or radicals, in eV, with the Fermi level at mid-gap in Si₀.₇₅Ge₀.₂₅", "methods_and_checks": ["Plane-wave PAW DFT, with waves that fade out about a cutoff of 510 eV and end at 561, the one k-point (¼, ¼, ¼) and 0.01 eV of Gaussian smearing. The meta-GGA r²SCAN and the screened hybrid HSE06 each relaxed all the atoms, at a fixed lattice. The learned potential PET-MAD proposed the forms. Each defect is in its lowest held charge, and a group such as OH is whole unless a note says otherwise. A layer's band edges are calculated apart, in the same functional on a k-mesh, and lined up by the potential at its inner atoms. They are the bulk material's, and lack a thin layer's confinement, though a monolayer's are those of the lone sheet. A crystal's have r²SCAN's shift from spin–orbit coupling, which nothing else has, and a glass's lie in the tails of its bands. Against 10 measured activation energies of H₂'s reaction with dangling bonds and of the H's loss, with zero-point terms, HSE06 was 0.35 eV off on average (16% of their size). That missed our marks, but beat predicting no change between like cases. The others' mean misses were: HISS 0.36 eV (17%), r²SCAN 0.39 eV (18%). At the Si and Ge of a channel, its barriers counted from H₂ in the gas were on average 0.33 eV too low (21%), and its energies to free an H atom 0.48 eV too high (18%). Some of the measured barriers count from H₂ dissolved in the oxide, which could move that first error by 0.1 eV (6%) either way. Those are all in Si, SiGe, SiC or SiO₂, and no other material's, passivant's or step's energy was checked. r²SCAN's anharmonic X–H stretches were on average 2.6% from 12 measured ones, some of them on free surfaces. That failed our check, as it did no better between like cases than predicting no change. Against 10 measured levels of dangling bonds at Si and SiC under SiO₂, HSE06 was 0.58 eV off on average (28% of the gap). That failed our check, as it did no better between like cases than predicting no change. On Si its +1/0 levels were on average 0.31 eV too low (28%), and its 0/−1 levels 0.13 eV too high (12%). On SiC those of a C adatom over a second-layer C, which may not be the measured centre, were 2.01 eV too high (62%). Against 46 measured levels of main-group defects in bulk crystals, placed in the middle of such stacks' channels, HSE06 gave a value for 43, and was 0.13 eV off on average (7% of the gap). That missed our marks, but beat predicting no change between like cases. Against 24 measured levels of transition metals placed likewise, HSE06 was 0.18 eV off on average (13% of the gap). That passed our check. Against 9 measured levels in insulators, which are less surely assigned, HSE06 gave a value for 7, and was 0.54 eV off on average (8% of the insulator's calculated gap), mostly too low. That missed our marks, but beat predicting no change between like cases. Against 36 measured valence offsets at insulators, HSE06 was 0.73 eV off on average (36% of their size), mostly too low. That missed our marks, but beat predicting no change between like cases. HSE06's isotropic hyperfine couplings were a median of 22% from 9 measured ones. That missed our marks, but beat predicting no change between like cases."], "members": [{"member": "Br", "note": "The stack was built round an H atom at this site, so a larger passivant may have less room than one that was there as the insulator grew.", "HSE06": 3.14, "HISS": 3.23, "r²SCAN": 3.33}, {"member": "CH₃", "note": "The stack was built round an H atom at this site, so a larger passivant may have less room than one that was there as the insulator grew.", "HSE06": 3.17, "HISS": 3.26, "r²SCAN": 3.19}, {"member": "Cl", "note": "The stack was built round an H atom at this site, so a larger passivant may have less room than one that was there as the insulator grew.", "HSE06": 4.04, "HISS": 4.13, "r²SCAN": 4.2}, {"member": "F", "note": "The stack was built round an H atom at this site, so a larger passivant may have less room than one that was there as the insulator grew.", "HSE06": 6.52, "HISS": 6.68, "r²SCAN": 6.69}, {"member": "H", "HSE06": 3.8, "HISS": 3.88, "r²SCAN": 3.82}, {"member": "NH₂", "note": "The stack was built round an H atom at this site, so a larger passivant may have less room than one that was there as the insulator grew.", "HSE06": 4.32, "HISS": 4.46, "r²SCAN": 4.4}, {"member": "O", "note": "At mid-gap HSE06 has the charge 0 when bare, and −1 with the passivant. The stack was built round an H atom at this site, so a larger passivant may have less room than one that was there as the insulator grew. In HSE06 the passivant isn't only a cap, as it also bonds to other atoms: in charge −1, Si130. Such a charge's energies aren't those of one bond.", "HSE06": 7.6, "HISS": 7.71, "r²SCAN": 7.9}, {"member": "OH", "note": "The stack was built round an H atom at this site, so a larger passivant may have less room than one that was there as the insulator grew.", "HSE06": 5.37, "HISS": 5.52, "r²SCAN": 5.5}, {"member": "S", "note": "At mid-gap HSE06 has the charge 0 when bare, and −1 with the passivant. The stack was built round an H atom at this site, so a larger passivant may have less room than one that was there as the insulator grew. In HSE06 the passivant isn't only a cap, as it also bonds to other atoms: in charge +1, Si113 and Si117; in charge 0, Si117; in charge −1, Si130. Such a charge's energies aren't those of one bond.", "HSE06": 3.99, "HISS": 3.85, "r²SCAN": 4.27}, {"member": "SH", "note": "The stack was built round an H atom at this site, so a larger passivant may have less room than one that was there as the insulator grew.", "HSE06": 2.97, "HISS": 3.05, "r²SCAN": 3.12}], "agreement": {"margin": 0.05, "all methods": {"on_each_member's_sign": {"agree": 10, "disagree": 0}, "on_each_pair's_order": {"agree": 42, "disagree": 1, "too_close_to_tell": 2}}, "HISS against HSE06": {"on_each_member's_sign": {"agree": 10, "disagree": 0}, "on_each_pair's_order": {"agree": 42, "disagree": 0, "too_close_to_tell": 3}, "mean_difference": 0.085, "mean_absolute_difference_as_percent_of_the_mean_size": 2.5, "mean_absolute_difference_in_changes_between_members_as_percent_of_their_mean_size": 4.6}, "r²SCAN against HSE06": {"on_each_member's_sign": {"agree": 10, "disagree": 0}, "on_each_pair's_order": {"agree": 43, "disagree": 0, "too_close_to_tell": 2}, "mean_difference": 0.15, "mean_absolute_difference_as_percent_of_the_mean_size": 3.3, "mean_absolute_difference_in_changes_between_members_as_percent_of_their_mean_size": 6.4}}}]}